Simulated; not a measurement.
{"material": "amorphous Zr₂Al₂O₇", "defect": "interstitial H", "method": "These results are calculated by density functional theory, in the hybrid HSE06 unless a key names another functional. The film is modelled by 6 periodic cells, with no surface, which were chosen from 8 for a low energy and a wide gap. First the learned potential PET-MAD-S 1.6 quenched them from the melt at about 60 K/ps, with springs to keep hot anions from pairing. r²SCAN then aged each by keeping whichever of over 100 local disturbances lowered it, and r²SCAN+rVV10 relaxed it to zero stress. Plain r²SCAN then relaxed its atoms once more. Each site is a random hollow of a cell. The film only relaxes about the defect, and isn't melted or annealed with it, so an impurity that was there during growth may be bonded otherwise. The search can move the defect by a bond or more, and to another place at each charge. Our plane-wave PAW DFT code relaxed each charge at fixed volume and spin, first in r²SCAN (500 eV) from distorted starts and from the neighbouring charges' structures, and then in HSE06 (450 eV) from the best of those, at Γ. Spin–orbit coupling and zero-point motion are left out. Charged cells have Kumagai and Oba's correction, and vertical levels that of Gake et al., both in our own code, with the film's dielectric constants from perturbation theory in r²SCAN, at Γ in one to three of its cells.", "known_error": "In our tests, mostly on vacancies, H and main-group guests in oxides and nitrides, a site's thermodynamic level in HSE06 moved by 0.05 eV in VASP at the same structures (root mean square), by 0.2 in a cell four times as large, and by 0.2 with 60% more starts, which moved a mean of six sites by 0.1. Most hardly moved, and a few by 1 eV or more. Those starts moved HSE06's vertical levels by 0.4 eV, and formation energies in both HSE06 and r²SCAN by 0.2, apart from two sites in Si₃N₄. Where we compared them, HSE06's gaps of such cells lay from about 1.5 eV under measured ones (SiO₂ and AlN) to about 1 over (Nb₂O₅), so whether a level near an edge is in a real film's gap isn't settled.", "check_against_measurements": "In HSE06, eleven vertical levels in amorphous oxides were 0.9 eV from measured absorption, photoemission and detrapping energies (root mean square), which misses our bar of 0.6, though an absorption also has the attraction that these leave out. The error in a change was 1.2 eV, against 2.1 for predicting none. HSE06's thermodynamic levels in two silicate glasses failed against redox potentials in melts: under 80% of pairs were in order, and changes were worse than predicting none. A melt compensates each charge and these cells don't, and the errors follow the defect's charge, by about 1 eV for each unit.", "definitions": "A level is the Fermi level at which two relaxed charges are equal in energy, whatever barrier lies between them. A vertical level keeps the atoms of its first charge, and has no attraction between electron and hole. Each method's edges are its own highest filled and lowest empty levels of the same cell with nothing added. They can be tail states, and they and the film's own traps can lie on the miscoordinated atoms that a fast quench leaves. U is the level at which a charge gains an electron less that at which it loses one. It is given only at sites where every carrier is on or beside the defect, so its mean needn't be the difference of the mean levels. A carrier counts as spread if under about half of it lies in a sphere of 15 atoms' volume. So small a cell can't hold a shallow, hydrogen-like state. A state with no unpaired electron is spin-restricted. Each method has its own state of each charge, which is the lowest that it found, except that one with a spread carrier has to be 0.7 eV lower to count, and one with a carrier trapped elsewhere 0.5 eV. Charges that weren't tried can be lower, as the film itself can trap further carriers. A bond is any contact within 0.45 Å of the covalent radii's sum that no third atom bridges at over 80°. Formation energies have the Fermi level at the method's own valence edge, and exchange atoms with H₂ molecules. They leave out what the glass itself gained, where undoing the defect shows a gain. An atom's spin or share is that in its Voronoi cell.", "charges_tried": ["+1", "0", "−1"], "site": "3 of 6", "place_angstrom": [5.21, 0.61, 2.13], "the_host_cells_atoms_by_number_of_bonds_in_r2scan": {"Al": {"4": 6, "5": 11, "6": 3}, "O": {"2": 1, "3": 41, "4": 27, "5": 1}, "Zr": {"6": 5, "7": 9, "8": 6}}, "structure_before_relaxing_made_from_the_r2scan_host": {"lattice_angstrom": [[10.714, -0.112, -0.117], [-0.111, 10.955, 0.181], [-0.117, 0.184, 10.579]], "positions_angstrom": {"Al1": [8.22, 5.97, 4.53], "Al2": [-0.12, 9.54, 8.45], "Al3": [1.67, 11.92, 8.99], "Al4": [3.03, 5.37, 9.95], "Al5": [2.36, 6.04, 5.57], "Al6": [3.88, 1.42, 3.73], "Al7": [2.24, 8.37, 7.06], "Al8": [3.09, 9.42, 4.25], "Al9": [5.32, 5.04, 1.35], "Al10": [0.44, 10.5, 5.94], "Al11": [8.19, 6.18, 1.5], "Al12": [6.21, 10.92, 4.42], "Al13": [10.07, 7.25, 6.2], "Al14": [9.05, 4.87, 7.51], "Al15": [2.43, 8.72, 9.98], "Al16": [0.48, 9.7, 2.77], "Al17": [6.4, 0.67, 9.99], "Al18": [9.58, 0.92, 4.0], "Al19": [8.04, 8.99, 10.18], "Al20": [10.27, 1.46, 7.39], "O21": [3.46, 7.43, 6.14], "O22": [1.35, 4.75, 6.34], "O23": [5.18, 2.95, 7.46], "O24": [4.55, 4.38, 10.53], "O25": [7.58, 3.0, 1.59], "O26": [10.49, 10.19, 4.18], "O27": [0.03, 1.33, 9.42], "O28": [7.52, 8.66, 8.51], "O29": [3.18, 10.85, 3.2], "O30": [9.52, 5.05, 0.88], "O31": [9.71, 9.64, 9.77], "O32": [1.08, 7.31, 6.11], "O33": [3.54, 7.08, 9.63], "O34": [7.69, 10.77, 10.78], "O35": [8.66, 0.64, 7.5], "O36": [5.28, 4.23, 2.88], "O37": [8.04, 10.95, 4.48], "O38": [4.25, 8.09, 3.63], "O39": [9.62, 4.55, 9.16], "O40": [3.62, 9.01, 1.01], "O41": [9.45, 2.41, 0.06], "O42": [1.24, 5.3, 9.75], "O43": [9.86, 9.13, 6.68], "O44": [9.32, 5.28, 5.77], "O45": [4.66, 10.03, 5.07], "O46": [3.22, 2.28, 2.34], "O47": [9.79, 1.19, 2.27], "O48": [10.56, 1.17, 5.52], "O49": [6.85, 3.41, 5.56], "O50": [5.54, 9.14, 7.09], "O51": [0.85, 3.25, 1.36], "O52": [8.86, 7.26, 0.18], "O53": [2.43, 5.87, 3.78], "O54": [8.99, 2.66, 4.07], "O55": [9.31, 3.02, 7.04], "O56": [4.94, 0.8, 0.14], "O57": [1.74, 8.62, 3.27], "O58": [7.41, 7.53, 2.46], "O59": [2.77, 5.2, 1.28], "O60": [2.07, 10.51, 10.01], "O61": [8.18, 5.06, 3.06], "O62": [6.55, 6.13, 5.12], "O63": [6.73, 2.38, 9.48], "O64": [6.9, 5.35, 0.56], "O65": [1.14, 8.31, 8.6], "O66": [1.11, 2.54, 7.71], "O67": [3.78, 1.5, 5.49], "O68": [9.22, 7.45, 4.58], "O69": [6.28, -2.27, 10.36], "O70": [6.42, 0.61, 5.99], "O71": [7.17, 8.8, 5.33], "O72": [0.19, 4.42, 3.54], "O73": [3.35, 1.3, 7.99], "O74": [9.58, 9.36, 1.94], "O75": [1.88, 2.93, 4.71], "O76": [3.47, 9.21, 8.28], "O77": [1.38, 7.54, 0.54], "O78": [9.65, 6.64, 7.86], "O79": [4.77, 6.65, 1.66], "O80": [1.06, -0.05, 1.41], "O81": [2.39, 2.13, 10.19], "O82": [5.61, 6.62, 7.51], "O83": [6.43, 9.87, 2.97], "O84": [0.66, 10.96, 7.73], "O85": [7.36, 4.45, 8.02], "O86": [3.86, 4.81, 5.86], "O87": [3.2, 4.16, 8.53], "O88": [5.94, 11.2, 8.5], "O89": [2.13, 9.81, 5.86], "O90": [5.67, 1.46, 3.52], "Zr91": [3.04, 0.32, 0.98], "Zr92": [10.71, 3.5, 5.26], "Zr93": [9.77, 0.45, 11.0], "Zr94": [5.72, 4.83, 6.61], "Zr95": [4.5, 0.0, 6.83], "Zr96": [7.2, 2.18, 7.24], "Zr97": [2.76, 7.1, 2.16], "Zr98": [7.54, 9.91, 7.02], "Zr99": [5.23, 8.06, 8.8], "Zr100": [9.63, 3.32, 2.13], "Zr101": [2.14, 3.94, 2.8], "Zr102": [8.36, 9.04, 3.54], "Zr103": [10.45, 6.58, 9.86], "Zr104": [5.53, 8.5, 1.83], "Zr105": [5.37, 7.84, 5.46], "Zr106": [7.83, 4.01, 10.19], "Zr107": [4.36, 2.7, 9.4], "Zr108": [0.49, 3.38, 9.95], "Zr109": [6.79, 3.18, 3.46], "Zr110": [2.87, 3.12, 6.61], "H111": [5.21, 0.61, 2.13]}}, "gap_in_hse06_ev": 5.06, "gap_in_r2scan_ev": 3.94, "levels": [{"charges": "+1/0", "above_valence_edge_in_hse06_ev": 4.63, "below_conduction_edge_in_hse06_ev": 0.43, "above_valence_edge_in_r2scan_ev": 3.84, "notes_on_hse06": ["Here a carrier lies mainly on the film's atoms beyond the defect's first neighbours at charge 0, in a trap that the film has anyway or that the defect made."]}, {"charges": "0/−1", "above_valence_edge_in_hse06_ev": 3.21, "below_conduction_edge_in_hse06_ev": 1.85, "above_valence_edge_in_r2scan_ev": 2.31, "notes_on_hse06": ["Here a carrier lies mainly on the film's atoms beyond the defect's first neighbours at charge 0, in a trap that the film has anyway or that the defect made."]}, {"charges": "+1/−1", "above_valence_edge_in_hse06_ev": 3.92, "below_conduction_edge_in_hse06_ev": 1.14, "above_valence_edge_in_r2scan_ev": 3.07}], "vertical_levels": [{"from_charge": "−1", "to_charge": "0", "above_valence_edge_in_hse06_ev": 0.14, "below_conduction_edge_in_hse06_ev": 4.92}], "states_in_hse06": [{"charge": "+1", "unpaired_electrons": 0, "carriers": "on or beside the defect", "lowest_of_the_charges_tried_at_fermi_levels": "below 3.92 eV", "formation_energy_in_hse06_ev": -3.47, "formation_energy_in_r2scan_ev": -2.6, "correction_included_in_hse06_ev": 0.11, "bonds_of_the_added_H": "O at 0.97 Å", "unpaired_electrons_tried_in_either_method": [0], "starts": {"HSE06": 1, "r²SCAN": 24}, "largest_force_ev_per_angstrom": 0.018, "relaxed_positions_of_atoms_that_moved_over_0.15_angstrom": {"Al6": [3.73, 1.58, 3.84], "O22": [1.38, 4.54, 6.08], "O29": [3.06, 10.99, 3.26], "O46": [3.44, 2.29, 2.08], "O67": [3.75, 1.34, 5.63], "O72": [0.26, 4.21, 3.61], "O75": [2.56, 2.89, 4.37], "Zr92": [10.47, 3.51, 5.34], "H111": [4.27, 2.71, 1.82]}}, {"charge": "0", "unpaired_electrons": 1, "carriers": "some trapped elsewhere in the film", "formation_energy_in_hse06_ev": 1.17, "formation_energy_in_r2scan_ev": 1.24, "bonds_of_the_added_H": "O at 0.97 Å", "atoms_with_most_spin": [{"atom": "Zr96", "spin": 0.48, "from_the_added_atom_angstrom": 6.0, "bonds": "O at 2.20, O at 2.20, O at 2.21, O at 2.28, O at 2.31, O at 2.32, O at 2.33, O at 2.62 Å"}, {"atom": "Zr106", "spin": 0.17, "from_the_added_atom_angstrom": 4.5, "bonds": "O at 2.07, O at 2.07, O at 2.13, O at 2.15, O at 2.19, O at 2.27, O at 2.49 Å"}], "other_minima": [{"uncorrected_energy_over_this_in_hse06_ev": 1.48, "unpaired_electrons": 1, "carriers": "on or beside the defect"}], "unpaired_electrons_tried_in_either_method": [1], "starts": {"HSE06": 2, "r²SCAN": 16}, "largest_force_ev_per_angstrom": 0.029, "relaxed_positions_of_atoms_that_moved_over_0.15_angstrom": {"Al6": [3.7, 1.57, 3.87], "O22": [1.41, 4.57, 6.12], "O29": [3.03, 10.98, 3.27], "O46": [3.44, 2.31, 2.12], "O63": [6.57, 2.38, 9.56], "O67": [3.77, 1.36, 5.65], "O72": [0.26, 4.27, 3.59], "O75": [2.46, 2.85, 4.4], "O90": [5.56, 1.52, 3.62], "Zr92": [10.55, 3.49, 5.32], "H111": [4.28, 2.73, 1.89]}}, {"charge": "−1", "unpaired_electrons": 0, "lowest_of_the_charges_tried_at_fermi_levels": "above 3.92 eV", "formation_energy_in_hse06_ev": 4.38, "formation_energy_in_r2scan_ev": 3.55, "correction_included_in_hse06_ev": 0.1, "bonds_of_the_added_H": "Zr at 2.01, Zr at 2.02 Å", "unpaired_electrons_tried_in_either_method": [0], "starts": {"HSE06": 1, "r²SCAN": 17}, "largest_force_ev_per_angstrom": 0.041, "relaxed_positions_of_atoms_that_moved_over_0.15_angstrom": {"Al6": [3.55, 1.55, 3.85], "Al8": [2.93, 9.45, 4.26], "O21": [3.62, 7.4, 6.07], "O22": [1.44, 4.64, 6.15], "O29": [2.72, 10.97, 3.41], "O32": [1.19, 7.18, 6.16], "O37": [7.9, 11.04, 4.15], "O38": [4.06, 8.18, 3.56], "O40": [3.44, 8.91, 1.0], "O46": [3.25, 2.23, 2.19], "O56": [4.91, 0.88, -0.03], "O62": [6.58, 6.25, 5.25], "O67": [3.8, 1.41, 5.63], "O71": [7.41, 8.82, 5.5], "O72": [0.28, 4.27, 3.56], "O75": [2.23, 2.81, 4.52], "O82": [5.6, 6.36, 8.01], "O83": [6.28, 9.46, 3.46], "O90": [5.48, 1.52, 3.58], "Zr104": [5.39, 8.63, 1.83], "Zr105": [5.45, 8.1, 5.19], "H111": [4.83, -0.43, 1.85]}}]}